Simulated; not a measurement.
{"formula": "HfNbRu2", "space_group": "Fm-3m", "property": "magnetic ground state among collinear orders", "method": {"name": "r²SCAN", "program": "dft", "known_error": "On metals with no moment on V to Ni or in an f shell in our tests, it told rightly whether a magnet has a net moment or is an antiferromagnet in 4 of 7, gave moments to 7 of 18 that have no magnetic order, and made weak magnets' moments several times too large. Its competing phases and elements may have used any of our builds. Put on one zero, their energies agreed within 0.13 meV per atom in nine of ten, but about one magnetic run in fifty ended in another state."}, "notes": ["The moments are spins alone, and a site's is that within a sphere whose radius is about 0.4 of its atom's shortest bond.", "The values with spin–orbit coupling rest on a further run, with no atom moved and the spins started along c. All the others leave it out.", "The polarisation is averaged over about 0.1 eV."], "caution": "Some of these results are doubtful; see the notes after them.", "structure": {"cell": {"a": 6.387}, "sites": [["Hf", "4a", 0, 0, 0], ["Nb", "4b", 0.5, 0.5, 0.5], ["Ru", "8c", 0.25, 0.25, 0.25]], "relaxed_in": "r²SCAN", "starting_structure": "a calculated one from the Materials Project"}, "values": {"magnetic_order": "ferromagnetic", "kind_of_order_is_decided_in_this_method": false, "net_moment_μB_per_formula_unit": 0.27, "magnetisation_T": 0.048, "site_moments_μB": {"Ru": 0.17}, "spin_polarisation_at_fermi_level_percent": 40, "with_spin_orbit": {"sizes_of_spin_moments_μB": {"Ru": 0.17}, "net_spin_moment_μB_per_formula_unit": 0.28}, "without_it_on_the_same_k_points": {"sizes_of_spin_moments_μB": {"Ru": 0.18}, "net_spin_moment_μB_per_formula_unit": 0.29}, "list_of_orders": [{"order": "parallel spins", "energy_meV_per_magnetic_atom": 0}, {"order": "no moments", "energy_meV_per_magnetic_atom": 1.8}]}, "ground_state": {"method": "r²SCAN", "program": "dft", "energy_above_hull_meV_per_atom": 62}, "notes_on_the_results": {"notes": ["By their coarse meshes of k-points, the list's energies can be several meV off.", "The magnetic order is undecided, since the lowest states are too close to rank with confidence. The values are for one of them. DFT often gives a metal weak moments that the real one lacks, so this one's may not be real.", "This is the lowest state found from seven collinear starts. The list's distances and energies, per Ru, are from rougher runs with fewer k-points, on the structure relaxed from parallel spins. With the two compared states relaxed and with the full k-points, the best other state lies 0.5 meV per Ru higher."]}}